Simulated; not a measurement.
{"formula": "AgCuPSe4", "space_group": "I-4", "property": "lattice thermal conductivity", "of": {"temperature_K": 600}, "method": {"name": "the phonons' Boltzmann equation with three-phonon, four-phonon and isotope scattering but none by electrons, and wave-like tunnelling between branches, on forces from r²SCAN+rVV10", "program": "The DFT code, phono3py 4.13 and FourPhonon 1.3, with our own scripts for the force constants", "known_error": "In our tests near 300 K, some in PBEsol, crystals that were too anharmonic for this method or had imaginary modes came out at 0.3 to 4 times the measured value."}, "notes": ["Ag and Cu are ordered here on sites with like surroundings, over which a real sample may mix them at random. The conductivity is the ordered model's. Scattering by disorder is left out, so the disordered alloy's may be several times lower, above all where it mixes unlike masses.", "The supercells' electrons are smeared by 0.2 eV, which weakens any anomaly that comes from the Fermi surface.", "Wavevectors q are in the reciprocal axes of the conventional cell."], "caution": "Some of these results are doubtful; see the notes after them.", "values": {"conductivity_W_per_m_K": null}, "structure": {"cell": {"a": 6.094, "c": 9.164}, "sites": [["Ag", "2a", 0, 0, 0], ["Cu", "2b", 0, 0, 0.5], ["P", "2c", 0, 0.5, 0.25], ["Se", "8g", 0.2092, 0.2585, 0.3672]], "relaxed_in": "r²SCAN+rVV10", "starting_structure": "a calculated one from the Alexandria database"}, "ground_state": {"method": "r²SCAN+rVV10", "program": "dft", "energy_above_hull_meV_per_atom": 45, "magnetic_order": "none"}, "notes_on_the_results": {"notes": ["The conductivity isn't settled, since in displacements as large as thermal motion's at 600 K the cubic forces are 32.0% of the harmonic ones, and we trust force constants of the lattice at rest only up to 30%. The fitted force constants give no imaginary phonon.", "Its phonons' widths are on average 12.1% of their frequencies, where we trust this perturbation theory only up to 8%. Without four-phonon scattering, whose calculated rates are unsure once they are so high, the mean width would be 7.3%. The solution itself came to 0.46 W/(m K), as a mean over directions. That and the figures below may be far off, and count as no values. In our tests, crystals that were too anharmonic mostly came out at 0.4 to 0.9 times their measured conductivities, but CuI at 4 times. The force constants were fitted to the forces in 206 randomly displaced supercells, without the long-range forces of Born charges, which need a gap.", "By direction, the solution came to 0.49 W/(m K) in the plane of a and b, and 0.41 along c.", "In r²SCAN+rVV10 the crystal has no gap, or one of under 0.1 eV. Heat that electrons carry, which is most of a good metal's, is left out, and so is their scattering of phonons. In our test, InAs, InSb and black phosphorus, whose calculated gaps are under 0.1 eV, came within 13% of their measured conductivities. Cu, TiC and θ-TaN came within 15% of the lattice's part in published calculations that have that scattering, but W was 4 times as high. Al was about 2 to 3.5 times as high as published even without it. TiN, HfN, TaC and NbC, which were checked for their high values, were 4 to 9 times as high as published lattice parts.", "The heat capacity is 1.67 MJ/(m³ K). In displacements as large as classical thermal motion's, the cubic forces are 32% of the harmonic ones. The strongest bonds set that figure, which says little of a loosely held atom. Over all the modes, most of which carry little heat, the phonons' widths are on average 12.1% of their frequencies, and would be 7.3% without four-phonon scattering. Four-phonon collisions make 42% of the scattering of those that carry the heat.", "Half of the heat is carried by phonons below 26 cm⁻¹, and nine tenths below 89, in a spectrum that reaches 420 and whose widest gap runs from 226 to 358. Half is carried by free paths of over 3.8 nm, in modes that hold 1.2% of the heat capacity. Half is carried by phonons that are faster than 1.4 km/s, and half by those that live longer than 2.6 ps. These medians follow whichever modes still carry the heat, so more scattering can raise them.", "By frequency, in steps of 20 cm⁻¹ from zero, the shares of the heat are 36, 34, 9, 8, 4, 1 and 3%, with 5% above 140. By branch, counted from the lowest at each wavevector, the first 6 carry 22, 30, 20, 3, 3 and 8%, and the other 15 together 14%.", "These are the 8 modes with the largest shares of the heat on this mesh of 1,694 wavevectors, each with its number of equivalent wavevectors, its frequency, speed and lifetime, and their joint share: branch 3 at q = (1/11, 0, 0), ×4, 14 cm⁻¹, 2.8 km/s, 11 ps, 3.3%; branch 2 at q = (1/11, 0, 1/7), ×8, 11 cm⁻¹, 1.7 km/s, 17 ps, 3.2%; branch 3 at q = (0, 0, 1/7), ×2, 15 cm⁻¹, 2.9 km/s, 18 ps, 3.2%; branch 3 at q = (1/11, 0, 1/7), ×8, 22 cm⁻¹, 2.8 km/s, 5.3 ps, 2.8%; branch 2 at q = (1/11, 0, 0), ×4, 7 cm⁻¹, 1.5 km/s, 33 ps, 2.7%; branch 1 at q = (1/11, 0, 0), ×4, 7 cm⁻¹, 1.9 km/s, 19 ps, 2.6%; branch 3 at q = (1/11, 1/11, 1/7), ×8, 26 cm⁻¹, 2.6 km/s, 4.6 ps, 1.9%; branch 3 at q = (1/11, 1/11, 0), ×4, 21 cm⁻¹, 2.7 km/s, 7.0 ps, 1.7%. The modes nearest Γ also stand for the longer waves that the mesh misses, so their shares, and those of the lowest frequencies, depend on the mesh. The four-phonon rates are sampled at random, so the lifetime and share of a mode that is scattered mostly that way can be far off.", "It would be 49% higher without four-phonon scattering, the same with one isotope of each element, and the same by relaxation times, which treat every collision as resisting the flow. Tunnelling between modes gives 41% of it, or 0.19 W/(m K), which is left out of the shares of the heat above. Our own correction for the longest sound waves, which phono3py's mesh samples poorly, gives 7% of the conductivity. In grains of 100 nm, whose walls scatter every phonon, it is 0.44 W/(m K), or 96% as much. That includes 0.19 W/(m K) of tunnelling, which was calculated again with the walls' scattering added to the modes' widths. Of the heat in those grains, tunnelling aside, half is carried below 27 cm⁻¹ and nine tenths below 93, and the lowest three branches carry 70%. With tunnelling, the conductivity within such a grain is 0.46 W/(m K) along a, 0.46 along b and 0.38 along c. Tunnelling isn't calculated again for the mean values without four-phonon scattering and with one isotope of each element, but is held at 0.19 W/(m K).", "By the fitted force constants, the lowest optical mode at Γ is 46 cm⁻¹, with 71% of its kinetic energy on Se and 21% on Ag; and the lowest mode of the waves that double the cell, at q = (1/2, 0, 1/2), is 20 cm⁻¹, with 43% of its kinetic energy on Se, 41% on Ag and 11% on Cu. Under 40 cm⁻¹ the fit can be off by tens of cm⁻¹, and can hide a weak instability. A mode can be low because its atoms are heavy, so these shares needn't show which atom is held most loosely.", "At 600 K its phonons are strongly damped. Heat then also shifts their frequencies, which is left out, and can change the value by a third or more.", "A separate calculation of its harmonic spectrum, by frozen waves, found no imaginary mode at its own wavevectors."]}, "run_times": {"this_property": ["Drawing of randomly displaced supercells: 2 s on 4 vCPUs (AMD EPYC).", "r²SCAN+rVV10 single point, 210 runs: from 10 s (21 atoms, 32 k-points) to 61 s (35 atoms, 72 k-points) on 16 vCPUs, summing to 74 min.", "phono3py and FourPhonon, phonon Boltzmann transport with three-phonon scattering and randomly sampled four-phonon processes, after a fit of force constants to given forces (7 atoms, 1,694 three-phonon q-points): 3.5 min on 16 vCPUs (AMD EPYC).", "Together these used 21 vCPU-hours."]}}